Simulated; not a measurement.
{"formula": "Y2Co3", "space_group": "Immm", "property": "orbital make-up of the electronic states", "method": {"name": "r²SCAN, with Löwdin's projections of the states", "program": "our DFT code", "known_error": "In our tests on 61 crystals, our DFT code and VASP agreed within 0.05 eV on a centre and 1 point on a share nine times in ten, but another choice of orbitals often changes a share by 10 to 60% of itself, and typically moves a centre by 0.1 eV, or by 0.3 for an early metal's d and 0.7 for a metal's p."}, "notes": ["Our DFT code projects the states on free atoms' orbitals, made orthogonal by Löwdin's method, and our own script averages over energy, so counts and shares are approximate.", "A shell's centre is the mean energy of the middle 80% of its filled states, over all its element's atoms, and its marks are the means around their 10% and 90% points. Its count includes its share of the bonds, so a formally empty shell has one too.", "Energies are from the Fermi level, and states are counted down to −12 eV, or −17 for Y 4d. A shell may have gaps between its marks, so its centre is a mean and needn't be a level. Weight in a distant band can pull a mark far out, and the centre too.", "Densities of states are of both spins, and are converged to about 5%, except beside narrow peaks and in dips. Those at the Fermi level are averaged over about 0.1 eV, so beside a steep edge they take in its tail.", "The rest of the states lies in shells that aren't named, such as most elements' outer s, or in no orbital, as between the atoms. Most metals' empty p shells aren't projected on, so their neighbours' counts and shares take in part of that weight.", "The d shell of Y is wide enough to take in part of the neighbours' states, so its weight in the filled states and at the Fermi level can be too high.", "The remaining notes are on the crystal's structure and ground state.", "r²SCAN can give a metal moments that are too large, or that the real one lacks, and can choose the wrong order."], "structure": {"cell": {"a": 4.221, "b": 4.833, "c": 8.778}, "sites": [["Y", "4i", 0, 0, 0.3091], ["Co", "2b", 0, 0.5, 0.5], ["Co", "4g", 0, 0.2539, 0]], "relaxed_in": "r²SCAN", "starting_structure": "a calculated one from the Alexandria database"}, "values": {"filled_shells": {"Y 4d": {"electrons_per_atom": 2.3, "centre_eV": -2.1, "lower_mark_eV": -4.1, "upper_mark_eV": -0.4}, "Co 3d": {"electrons_per_atom": 7.8, "centre_eV": -2.35, "lower_mark_eV": -3.8, "upper_mark_eV": -0.9}}, "states_at_the_fermi_level_per_eV_per_atom": 0.53, "mean_states_per_eV_per_atom_in_ranges_from_the_fermi_level": {"−1.5 to 0 eV": 0.99, "−0.3 to 0 eV": 0.68, "0 to 0.3 eV": 0.56, "0 to 1.5 eV": 1.05}, "shares_at_the_fermi_level_percent": {"Co 3d": 50, "Y 4d": 32, "the rest": 18}, "states_at_the_fermi_level_per_eV_per_atom_of_its_element": {"Y 4d": 0.42, "Co 3d": 0.44}}, "ground_state": {"method": "r²SCAN", "program": "our DFT code", "energy_above_hull_meV_per_atom": 0, "magnetic_order": "antiferromagnetic"}, "notes_on_the_results": {"notes": ["Within 1.5 eV of the Fermi level the density of states, per eV and atom and averaged over about 0.1 eV, is highest (1.93) at +1.10 eV. It stays above half of that from +0.53 to +1.33 eV. Within 1.5 eV of the Fermi level it is lowest (0.52) at −0.05 eV."]}, "run_times": {"this_property": ["Our DFT code, r²SCAN single point with density of states (10 atoms, 288 k-points, 1,792-point k-mesh for the density of states, spin-polarised): 69 s on 16 vCPUs (Intel Xeon)."]}}